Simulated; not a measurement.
{"formula": "La2SnCl2", "space_group": "P-3m1", "property": "effective masses", "method": {"name": "r²SCAN+rVV10 without spin–orbit coupling or phonons, as the bare bands' conductivity masses, averaged over each edge's carriers at 300 K", "program": "The DFT code and BoltzTraP2 26.3.1", "known_error": "In our tests against HSE06 with spin–orbit coupling, r²SCAN's mean masses were 8% off for the electrons of 12 semiconductors and 13% off for the holes of nine, which were mostly too light."}, "notes": ["A carrier's mass is the harmonic mean over directions.", "The distance to the next band is the least at one k-point, among the states within 0.1 eV of the edge.", "Spin–orbit coupling on its heavy atoms can change the masses markedly.", "Coordinates of k are in the reciprocal axes of the conventional cell."], "caution": "Some of these results are doubtful; see the notes after them.", "values": {"electron_mass_mₑ": 0.46, "electron_masses_by_direction_mₑ": {"in the ab plane": 0.4, "along c": 0.67}, "electron_density_of_states_mass_mₑ": 1.2, "effective_density_of_conduction_states_at_300_K_per_cm3": 3.2e+19, "conduction_bottom_at": "M", "distance_to_the_next_conduction_band_eV": 1.1, "hole_mass_mₑ": 1.0, "hole_masses_by_direction_mₑ": {"in the ab plane": 0.74, "along c": 4.7}, "hole_density_of_states_mass_mₑ": 3.5, "effective_density_of_valence_states_at_300_K_per_cm3": 1.6e+20, "valence_top_at": "near k = (0.06, 0, 0.19)", "distance_to_the_next_valence_band_eV": 0.0}, "structure": {"cell": {"a": 4.678, "c": 8.047}, "sites": [["La", "2d", "1/3", "2/3", 0.2236], ["Sn", "1a", 0, 0, 0], ["Cl", "2d", "1/3", "2/3", 0.6177]], "relaxed_in": "r²SCAN+rVV10", "starting_structure": "a calculated one from the Alexandria database"}, "ground_state": {"method": "r²SCAN+rVV10", "program": "dft", "energy_above_hull_meV_per_atom": 24, "magnetic_order": "none"}, "notes_on_the_results": {"notes": ["With spin–orbit coupling the valence top is at Γ, so the holes' masses may differ from these.", "The remaining notes are on the crystal's structure and ground state.", "At its size, the gap in r²SCAN+rVV10 is typically 20 to 40% too narrow, by our tests, and can be under half the real one."]}, "run_times": {"this_property": ["r²SCAN+rVV10 single point with band energies, 2 runs (5 atoms, 196 k-points): 5 s (bands at 1 k-point) and 7 s (bands at 44 k-points) on 4 vCPUs (Intel Xeon).", "r²SCAN+rVV10 single point with band energies, 5 runs (5 atoms, 196 k-points): from 6 s (bands at 212 k-points) to 10 s (bands at 320 k-points) on 16 vCPUs (Intel Xeon), summing to 39 s.", "BoltzTraP2, band interpolation and Boltzmann transport (5 atoms, 3 bands, 699 irreducible k-points): 35 s on 4 vCPUs (AMD EPYC).", "Together these used 14 vCPU-minutes."]}}